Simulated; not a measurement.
{"material": "amorphous Hf₆₇Sc₃₃ oxide", "nominal_atomic_percent": {"Hf": 23.63, "O": 64.73, "Sc": 11.64}, "how_its_cells_were_made": "The learned potential PET-MAD-S 1.6 cooled 6 melts of about 102 atoms (starting temperature 4200 to 4500 K) at 94 to 280 K/ps, with its pressure corrected to DFT's, to 45% of their starting temperature, and then to 300 K in a few ps. VASP, in r²SCAN+rVV10 without spin, then relaxed each glass's atoms and volume at 0 K. Springs kept the hot anions from pairing. So fast a quench leaves more disorder than a real glass has, and the composition may really crystallise or unmix.", "cell": "Number 4 of 6. One cell's values scatter about the glass's.", "atoms_in_the_cell": {"Hf": 24, "O": 66, "Sc": 12}, "structure": {"method": "A learned potential's quench, last relaxed in r²SCAN+rVV10 by our DFT code.", "cubic_cell_side_angstrom": 10.869, "positions_angstrom": {"Hf": [[5.06, 5.34, 8.26], [1.9, 1.29, 10.67], [4.96, 3.32, 5.1], [8.98, 10.03, 6.06], [10.86, 6.97, 1.28], [7.59, 8.07, 1.78], [5.18, 2.67, 1.34], [2.46, 4.74, 10.68], [10.1, 5.1, 4.57], [6.57, 8.53, 7.47], [6.51, 6.18, 5.21], [2.26, 9.14, 1.47], [5.19, 0.47, 6.22], [2.84, 4.81, 3.08], [9.69, 9.42, 9.85], [4.6, 7.8, 10.65], [10.18, 10.81, 3.12], [1.68, 5.24, 6.31], [6.75, 0.4, 3.42], [8.3, 1.88, 0.57], [4.46, 8.2, 3.76], [0.67, 7.76, 4.17], [1.15, 7.2, 9.07], [0.29, 0.95, 8.12]], "O": [[1.0, 0.67, 3.86], [3.78, 4.55, 1.21], [3.42, 9.56, 10.61], [10.87, 6.63, 6.0], [6.3, 8.84, 0.48], [7.97, 6.1, 1.29], [4.09, 8.03, 1.73], [0.88, 5.29, 8.19], [4.26, 3.08, 3.15], [3.75, 2.07, 0.03], [8.28, 8.2, 6.23], [8.48, 0.09, 10.55], [6.18, 1.7, 4.87], [5.38, 4.89, 6.29], [0.87, 8.37, 10.83], [3.03, 9.79, 3.32], [2.93, 3.92, 5.31], [2.47, 8.18, 5.1], [0.31, 0.06, 10.0], [5.5, 10.02, 4.33], [7.69, 9.07, 9.02], [1.98, 0.3, 1.45], [9.27, 8.23, 0.59], [2.93, 6.65, 10.17], [10.71, 9.44, 5.05], [8.75, 0.45, 4.52], [4.82, 2.32, 6.96], [9.16, 3.62, 0.19], [6.37, 1.62, 10.62], [1.22, 5.02, 1.7], [0.34, 5.83, 10.51], [8.84, 5.36, 8.87], [4.1, 6.18, 3.9], [3.65, 10.08, 6.6], [9.99, 6.75, 3.22], [4.8, 8.4, 8.57], [1.7, 2.92, 3.03], [7.31, 2.14, 2.29], [10.24, 2.56, 8.38], [6.51, 7.47, 3.44], [5.26, 0.25, 8.55], [5.76, 6.3, 9.97], [1.07, 3.11, 10.72], [9.54, 3.96, 3.06], [10.01, 1.4, 1.71], [8.11, 9.92, 2.53], [5.28, 7.83, 5.81], [2.05, 8.7, 8.1], [9.71, 10.48, 7.83], [3.65, 4.09, 9.13], [2.37, 1.02, 8.75], [8.44, 5.55, 5.53], [0.23, 9.15, 2.46], [3.38, 1.19, 4.95], [6.84, 6.54, 7.45], [6.26, 3.9, 8.91], [1.71, 7.34, 2.38], [6.97, 10.38, 6.59], [6.51, 4.03, 0.85], [0.26, 3.79, 5.75], [3.22, 6.12, 7.31], [1.32, 5.68, 4.29], [1.06, 0.87, 6.34], [5.1, 0.78, 2.19], [10.18, 7.86, 8.6], [6.43, 4.52, 4.01]], "Sc": [[7.41, 5.14, 10.3], [7.64, 4.43, 2.44], [6.57, 10.48, 10.07], [0.12, 3.3, 1.8], [4.94, 2.35, 9.01], [1.51, 2.35, 5.02], [3.19, 1.02, 2.97], [3.41, 10.15, 8.68], [2.05, 10.34, 5.24], [10.35, 4.23, 9.39], [3.5, 7.99, 6.81], [9.09, 6.58, 7.31]]}}, "density": {"method": "The volume that VASP's r²SCAN+rVV10 gave after the learned potential's quench.", "known_error": "It was 4% from the measured density (root mean square) in 45 oxide glasses and dense films.", "g_per_cm3": 7.6}, "thermal_conductivity": {"method": "Calculated by the harmonic theory of Allen and Feldman, in r²SCAN+rVV10 without spin, by our plane-wave PAW DFT code. That relaxed the cell's atoms again at its volume, to 0.003 eV/Å, and found its force constants by perturbation theory, at 500 eV and Γ. They were interpolated to 4×4×4 wavevectors, with the long-ranged forces of the Born charges. A mode's diffusivity sums its couplings to the others by the heat flux, and we gave that sum's delta function a Gaussian's standard deviation of 1.1 meV, which is four spacings of the lower half of the modes. The modes have Bose–Einstein statistics, and the structure is frozen at every temperature. Anharmonicity, the long free paths of sound waves, any electrons' heat and a film's interfaces are left out.", "known_error": "It usually reads low, and it failed its check on films. For about 55 bulk oxide glasses at room temperature, it gave a median 0.8 of the measured value, and 0.65 to 1.1 for eight in ten. About a quarter of those were measured as diffusivities, which we multiplied by our own heat capacities. For 19 oxide and nitride films the median was 0.8 too, but that range was 0.5 to 1.6, and it predicted the changes between one laboratory's films no better than assuming none. In–Zn and In–Ga–Zn oxides read 0.45 to 0.75, and no oxide of Hf or Zr could be checked. Other temperatures are nearly unchecked, and the cold values can be much lower still, as Si₃N₄'s was at 100 K.", "at_300_k_w_per_m_k": 0.835, "along_x_y_and_z_at_300_k_w_per_m_k": [0.799, 0.846, 0.86], "by_temperature_w_per_m_k": {"100 K": 0.39, "150 K": 0.553, "200 K": 0.678, "250 K": 0.769, "300 K": 0.835, "400 K": 0.917, "500 K": 0.962, "600 K": 0.99}}, "dielectric_response": {"method": "Perturbation theory in r²SCAN+rVV10 by our DFT code, on a shifted 2×2×2 mesh, with the ions' part from the harmonic modes at Γ. One soft mode can dominate that part in a cell.", "known_error": "These weren't themselves checked against measurements. In 356 oxide cells both constants were a median 2% above those of a method in VASP, whose static constant erred by about 25% against measured oxides. That one was 1.6 to 1.8 times too high for five of nine films with much La or Zr, and only 0.4 to 0.6 of the four highest measured constants, those of Nb₂O₅, SrTa₂O₆, LaLuO₃ and a bismuth borate.", "electronic_dielectric_constant": 4.27, "static_dielectric_constant": 19.1, "mean_born_charges_e": {"Hf": 4.92, "O": -2.49, "Sc": 3.83}}, "notes_on_the_results": {"remarks": ["2 of the 6 melts showed Bragg peaks at first, and ended amorphous only when cooled again, faster."]}, "run_times": ["r²SCAN+rVV10 relaxation, perturbation theory with a field and Allen–Feldman sums in our DFT code (102 atoms): 857 s on 16 vCPUs (AMD EPYC)."]}